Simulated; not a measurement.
{"material": "amorphous SiO₂/largely crystalline HfO₂ with an oxide layer of 75% Pm and 25% Lu", "family": "dipole layers between amorphous silica and largely crystalline hafnia", "design": {"dopant": "Pm", "codopant": "Lu", "share": 25}, "added_cations_1e14_per_cm2": {"Lu": 1.81, "Pm": 5.44}, "method": "Learned potentials made this structure. NEP89 quenched the two films, and PET-MAD relaxed them, and then, with every mass set to 25 u, melted the middle of the stack at 5000 K, held it at 3200 K for 4.5 ps, cooled it to 1400 K in 9 ps and then to 100 K, and relaxed it. r²SCAN in our DFT code at 500 eV (PAW, Γ point, dipole correction) then relaxed it for up to 12 steps, towards 0.12 eV/Å. Atoms tagged 0 stayed where the potentials put them, and those tagged 2 moved as one body. The undoped stacks' and crystalline oxides' values were calculated beforehand in our DFT code, with the same PAW files. A threshold shift is the vacuum step of a blank, which is the same stack with a layer of HfO₂, less this stack's. The learned potential is poor for open 4f shells, so it melted La in place of Pm, and only the DFT relaxation tells the two apart. There Pm is trivalent, with its 4f electrons held in the core, so their levels are left out of the gap.", "check_against_measurements": "This method missed its check: for six elements, differences between mean shifts were 0.32 V off, where 0.25 was allowed and predicting no change gives 0.44. That supports a large change's direction, and not its size. The other quantities are unchecked. No measured shift was compared for Lu. No measured shift was compared for Pm.", "limits": "There is no silicon channel, gate metal or fixed charge, and the layer was put at the interface by hand. The potentials have no explicit long-range electrostatics. PET-MAD's energies favour large dipoles more than r²SCAN's do, so it probably exaggerates differences between layers. The slab's free faces can set its gap. The melt's height is fixed by an assumed volume for each oxide, which the added thickness mostly repeats.", "note": "This is one small glass. Its step scatters from glass to glass by 0.6 to 1.2 V, depending on the layer, so only the mean of many is a prediction. A state's shares are as our DFT code divides it among the atoms, and another division would give other shares.", "caution": "Some of these results are doubtful; see the notes after them.", "zero_of_the_shifts": "The blank only adds HfO₂ to HfO₂, which should shift nothing, yet its vacuum step lies 0.26 ± 0.05 V from that of the stack with no layer, for an unknown cause. So the zero of these shifts is unsure by about that much, and those from the blank were mostly more negative than the measured ones.", "threshold_shift_of_all_cells_V": {"mean": -0.465, "standard_error": 0.071, "cells": 128, "mean_from_the_stack_with_no_layer": -0.201}, "r2SCAN": {"vacuum_step_hafnia_less_silica_eV": -0.777, "slab_gap_eV": 4.44, "highest_filled_state_shares": {"Si": 0.01, "O": 0.92, "Hf": 0.04, "Pm": 0.03, "Lu": 0.0}, "lowest_empty_state_shares": {"Si": 0.0, "O": 0.39, "Hf": 0.61, "Pm": 0.0, "Lu": 0.0}, "threshold_shift_V": -0.471, "largest_force_left_eV_per_angstrom": 0.088, "dopants": {"Lu": {"effective_coordination_number": 5.13, "oxygen_bond_angstrom": 2.205, "share_of_its_oxygens_on_Si": 0.9, "share_of_its_oxygens_on_Hf": 0.0}, "Pm": {"effective_coordination_number": 5.42, "oxygen_bond_angstrom": 2.377, "share_of_its_oxygens_on_Si": 0.56, "share_of_its_oxygens_on_Hf": 0.44}}, "Si_O_Si_bridges": 40, "oxygens_on_one_Si": 16, "O_O_bonds": 0}, "structure_from_the_learned_potentials": {"cell_angstrom": [10.5, 10.5, 29.0], "elements": "Si O O O O O O Si O Si O O Si O Si Si O O O O O O O Si O Si Si Si O Si O O Si O Si O O O Si Si O O O O O O Si Si O O O O O O Si Si O O O O O Si Si O O O O Si O Si O Si Hf O O Hf O O Hf Hf Hf O O Hf O O Hf O O O O O O Hf Hf O O Hf O O O O O O O O Hf O O Hf O O Hf Hf O O Hf O O O O O O Hf O Hf O O O Hf O O O Hf Hf Hf Hf O O O O O Hf Hf O Pm O Lu Pm Lu Pm O Pm O O O O O O O Pm O O Pm", "tags": "11101010101011101001100101010110001111101001011000011100110100110100000121111222111222112121221211121112111222122122121122212111121221212121222211111111111111111111", "positions_angstrom": [[0.048, 1.98, 13.613], [5.096, 3.296, 10.985], [3.409, 9.729, 14.367], [4.388, 4.452, 6.024], [7.087, 3.912, 20.117], [7.135, 4.186, 5.956], [2.717, 6.236, 10.779], [8.097, 5.47, 6.332], [10.142, 3.332, 14.39], [2.338, 1.19, 5.768], [6.47, 1.51, 9.749], [5.652, 2.505, 7.401], [5.879, 7.763, 9.547], [6.77, 6.429, 9.927], [4.735, 4.239, 14.676], [0.326, 8.301, 8.393], [8.566, 7.543, 11.725], [5.387, 7.601, 8.001], [7.51, 8.94, 6.934], [7.963, 9.127, 13.747], [6.055, 7.817, 12.51], [2.685, 3.723, 7.736], [7.8, 0.941, 7.525], [1.037, 3.315, 11.058], [9.202, 10.196, 5.379], [6.689, 2.761, 10.806], [0.176, 9.542, 5.71], [2.784, 7.791, 10.361], [9.549, 5.746, 5.631], [4.17, 6.889, 15.287], [8.861, 10.057, 11.409], [5.148, 8.707, 5.739], [6.307, 1.23, 8.173], [0.181, 9.492, 7.325], [3.829, 2.182, 10.996], [1.179, 1.288, 14.576], [9.617, 8.327, 9.472], [1.78, 8.338, 9.194], [7.307, 5.141, 9.064], [5.132, 10.328, 5.996], [0.524, 2.137, 12.076], [1.743, 5.409, 5.796], [5.978, 4.854, 8.237], [4.441, 8.134, 10.269], [0.517, 6.892, 7.603], [3.457, 1.762, 9.461], [7.522, 7.654, 13.092], [0.481, 6.482, 6.029], [0.49, 7.967, 5.243], [2.345, 2.781, 5.31], [3.814, 0.568, 5.45], [7.001, 8.909, 9.879], [0.674, 6.828, 14.616], [2.691, 3.35, 11.356], [2.765, 4.144, 6.165], [6.256, 7.944, 6.671], [7.591, 3.934, 10.085], [8.002, 6.481, 14.095], [8.501, 5.274, 7.907], [4.014, 1.019, 12.073], [6.557, 0.323, 5.333], [7.849, 10.387, 6.264], [8.476, 8.734, 10.565], [4.335, 5.319, 15.815], [1.267, 0.123, 5.138], [1.034, 2.719, 9.51], [5.297, 0.058, 7.621], [2.272, 2.344, 8.481], [1.971, 1.234, 7.351], [5.749, 4.013, 6.847], [7.004, 6.656, 6.052], [9.178, 9.979, 13.04], [9.951, 2.158, 23.427], [1.709, 1.948, 18.553], [4.277, 8.885, 18.598], [0.242, 5.857, 19.666], [9.681, 4.069, 19.911], [3.553, 3.907, 23.853], [2.111, 7.406, 22.331], [4.702, 5.655, 23.419], [3.008, 3.886, 18.495], [6.598, 7.397, 20.127], [2.493, 0.503, 16.626], [9.949, 5.657, 23.435], [5.951, 5.656, 21.834], [5.993, 0.405, 23.801], [0.252, 2.382, 19.833], [9.533, 5.745, 17.983], [8.802, 7.409, 23.862], [5.661, 4.925, 13.509], [8.805, 0.414, 23.861], [9.88, 0.44, 19.613], [8.802, 3.906, 23.857], [4.7, 9.153, 23.425], [0.48, 9.165, 19.8], [0.701, 9.151, 21.85], [7.326, 9.396, 17.999], [0.85, 1.719, 16.657], [4.082, 5.828, 18.655], [0.744, 3.909, 23.8], [8.34, 4.489, 16.181], [0.052, 9.193, 13.314], [9.805, 2.557, 17.862], [3.229, 9.154, 22.038], [1.61, 5.686, 18.129], [1.984, 0.157, 20.254], [2.889, 7.411, 18.314], [8.48, 2.159, 22.038], [0.745, 0.408, 23.8], [7.366, 7.408, 22.328], [5.58, 7.593, 15.609], [3.553, 7.406, 23.852], [9.952, 9.157, 23.437], [5.758, 5.514, 19.748], [8.479, 9.16, 22.05], [3.225, 5.656, 22.036], [8.464, 0.556, 18.153], [0.708, 2.156, 21.844], [1.781, 3.916, 20.133], [7.24, 0.447, 20.144], [0.699, 5.66, 21.848], [3.232, 2.155, 22.043], [5.994, 3.912, 23.8], [5.751, 2.174, 19.635], [3.554, 0.404, 23.856], [6.052, 9.289, 19.636], [1.972, 3.463, 16.578], [4.544, 3.804, 19.947], [3.674, 6.9, 13.706], [7.367, 0.409, 22.333], [1.889, 7.415, 20.169], [8.478, 5.659, 22.047], [5.993, 7.402, 23.796], [8.296, 4.079, 18.208], [7.364, 3.909, 22.328], [3.164, 0.332, 18.615], [4.7, 2.156, 23.432], [9.795, 7.611, 19.826], [5.954, 2.162, 21.849], [4.748, 0.423, 19.91], [0.743, 7.408, 23.81], [5.954, 9.152, 21.843], [2.115, 3.905, 22.327], [2.116, 0.405, 22.329], [2.352, 8.561, 11.714], [0.52, 6.889, 12.41], [5.507, 2.916, 15.161], [4.221, 8.891, 12.682], [7.712, 3.803, 14.071], [3.961, 5.093, 12.159], [7.52, 7.035, 16.531], [1.555, 9.034, 18.096], [1.372, 9.11, 15.338], [9.243, 0.989, 13.638], [3.382, 3.844, 13.842], [2.974, 7.471, 16.26], [6.765, 5.468, 18.038], [0.385, 4.705, 11.456], [4.202, 2.139, 18.158], [7.2, 2.169, 18.107], [3.641, 1.449, 14.57], [9.908, 0.189, 16.744], [7.285, 2.461, 12.219], [0.371, 5.103, 16.024]]}, "structure_after_r2SCAN": {"cell_angstrom": [10.5, 10.5, 29.0], "elements": "Si O O O O O O Si O Si O O Si O Si Si O O O O O O O Si O Si Si Si O Si O O Si O Si O O O Si Si O O O O O O Si Si O O O O O O Si Si O O O O O Si Si O O O O Si O Si O Si Hf O O Hf O O Hf Hf Hf O O Hf O O Hf O O O O O O Hf Hf O O Hf O O O O O O O O Hf O O Hf O O Hf Hf O O Hf O O O O O O Hf O Hf O O O Hf O O O Hf Hf Hf Hf O O O O O Hf Hf O Pm O Lu Pm Lu Pm O Pm O O O O O O O Pm O O Pm", "tags": "11101010101011101001100101010110001111101001011000011100110100110100000121111222111222112121221211121112111222122122121122212111121221212121222211111111111111111111", "positions_angstrom": [[0.052, 2.0, 13.461], [5.104, 3.257, 10.943], [3.444, 9.72, 14.216], [4.388, 4.452, 6.024], [7.092, 3.935, 19.808], [7.135, 4.186, 5.956], [2.812, 6.201, 10.569], [8.097, 5.47, 6.332], [10.134, 3.303, 14.323], [2.338, 1.19, 5.768], [6.481, 1.474, 9.748], [5.652, 2.505, 7.401], [5.903, 7.766, 9.54], [6.767, 6.417, 9.928], [4.813, 4.171, 14.495], [0.326, 8.301, 8.393], [8.642, 7.526, 11.688], [5.387, 7.601, 8.001], [7.51, 8.94, 6.934], [8.065, 9.071, 13.75], [6.142, 7.896, 12.396], [2.685, 3.723, 7.736], [7.8, 0.941, 7.525], [1.022, 3.398, 10.969], [9.202, 10.196, 5.379], [6.702, 2.729, 10.795], [0.176, 9.542, 5.71], [2.811, 7.768, 10.254], [9.549, 5.746, 5.631], [4.239, 6.843, 15.08], [8.859, 10.049, 11.395], [5.148, 8.707, 5.739], [6.307, 1.23, 8.173], [0.181, 9.492, 7.325], [3.816, 2.178, 10.967], [1.289, 1.338, 14.303], [9.64, 8.32, 9.47], [1.807, 8.374, 9.122], [7.31, 5.132, 9.064], [5.132, 10.328, 5.996], [0.398, 2.219, 11.908], [1.743, 5.409, 5.796], [5.978, 4.854, 8.237], [4.461, 8.19, 10.225], [0.517, 6.892, 7.603], [3.449, 1.734, 9.441], [7.575, 7.649, 13.03], [0.481, 6.482, 6.029], [0.49, 7.967, 5.243], [2.345, 2.781, 5.31], [3.814, 0.568, 5.45], [7.043, 8.9, 9.825], [0.699, 6.833, 14.499], [2.672, 3.345, 11.281], [2.765, 4.144, 6.165], [6.256, 7.944, 6.671], [7.587, 3.911, 10.064], [8.005, 6.425, 13.99], [8.501, 5.274, 7.907], [4.004, 1.012, 12.04], [6.557, 0.323, 5.333], [7.849, 10.387, 6.264], [8.497, 8.731, 10.546], [4.386, 5.27, 15.611], [1.267, 0.123, 5.138], [1.01, 2.77, 9.439], [5.297, 0.058, 7.621], [2.272, 2.344, 8.481], [1.971, 1.234, 7.351], [5.749, 4.013, 6.847], [7.004, 6.656, 6.052], [9.238, 9.958, 13.01], [9.958, 2.183, 23.101], [1.732, 1.963, 18.251], [4.292, 8.907, 18.302], [0.25, 5.9, 19.364], [9.692, 4.104, 19.612], [3.56, 3.932, 23.528], [2.118, 7.43, 22.006], [4.709, 5.68, 23.094], [3.02, 3.93, 18.174], [6.613, 7.417, 19.806], [2.535, 0.549, 16.334], [9.956, 5.682, 23.109], [5.958, 5.681, 21.509], [6.0, 0.43, 23.475], [0.267, 2.413, 19.517], [9.523, 5.808, 17.697], [8.808, 7.433, 23.536], [5.723, 4.894, 13.335], [8.812, 0.439, 23.536], [9.896, 0.462, 19.296], [8.809, 3.931, 23.531], [4.707, 9.177, 23.099], [0.495, 9.197, 19.473], [0.708, 9.175, 21.524], [7.385, 9.372, 17.673], [0.869, 1.773, 16.361], [4.08, 5.866, 18.379], [0.751, 3.934, 23.474], [8.378, 4.536, 15.95], [0.132, 9.197, 13.233], [9.821, 2.587, 17.571], [3.236, 9.179, 21.712], [1.603, 5.725, 17.814], [2.003, 0.169, 19.931], [2.901, 7.438, 18.021], [8.487, 2.183, 21.712], [0.752, 0.432, 23.474], [7.373, 7.432, 22.002], [5.642, 7.549, 15.399], [3.56, 7.43, 23.526], [9.959, 9.181, 23.111], [5.756, 5.538, 19.436], [8.486, 9.184, 21.725], [3.232, 5.68, 21.71], [8.492, 0.559, 17.825], [0.715, 2.181, 21.518], [1.788, 3.947, 19.81], [7.259, 0.461, 19.805], [0.706, 5.685, 21.522], [3.239, 2.179, 21.717], [6.001, 3.937, 23.474], [5.769, 2.195, 19.302], [3.561, 0.428, 23.53], [6.078, 9.3, 19.301], [1.957, 3.529, 16.304], [4.556, 3.818, 19.619], [3.748, 6.851, 13.498], [7.374, 0.433, 22.008], [1.892, 7.452, 19.856], [8.485, 5.683, 21.721], [6.0, 7.427, 23.47], [8.302, 4.091, 17.947], [7.371, 3.933, 22.002], [3.193, 0.366, 18.312], [4.707, 2.18, 23.106], [9.805, 7.654, 19.534], [5.961, 2.187, 21.524], [4.775, 0.453, 19.591], [0.75, 7.432, 23.484], [5.961, 9.176, 21.517], [2.122, 3.93, 22.001], [2.123, 0.429, 22.003], [2.339, 8.476, 11.633], [0.586, 6.974, 12.338], [5.617, 2.867, 14.971], [4.253, 8.892, 12.554], [7.719, 3.861, 13.92], [3.977, 5.083, 12.023], [7.58, 6.994, 16.311], [1.557, 9.039, 17.747], [1.476, 9.138, 15.191], [9.29, 0.969, 13.576], [3.473, 3.735, 13.68], [3.027, 7.475, 15.989], [6.762, 5.471, 17.74], [0.452, 4.819, 11.391], [4.225, 2.165, 17.824], [7.236, 2.184, 17.797], [3.687, 1.432, 14.432], [9.988, 0.196, 16.464], [7.331, 2.42, 12.188], [0.314, 5.108, 15.832]]}, "notes_on_the_results": {"known_limit": "Where our DFT code holds a lanthanide's 4f shell in the core, it uses pslibrary's PAW files with an added f projector. That projector was set by agreement with VASP, so a repeat in VASP isn't wholly independent. "}, "run_times": ["melt and quench of 2 cells with the learned potential PET-MAD, 64 runs (164 atoms): 3,929 to 6,379 s each on 4 vCPUs (AMD EPYC).", "r²SCAN relaxation in our DFT code, 128 runs (164 atoms): 197 to 1,053 s each on 16 vCPUs (AMD EPYC, Intel Xeon).", "HSE06 single point in our DFT code, 4 runs (164 atoms): 778 to 956 s each on 16 vCPUs (AMD EPYC, Intel Xeon)."]}